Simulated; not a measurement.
{"formula": "Ba2LaAuO6", "space_group": "Fm-3m", "property": "refractive index and optical absorption", "method": {"name": "r²SCAN by independent particles, moved to HSE06's gap, without excitons, local fields, phonons or spin–orbit coupling", "program": "dft", "known_error": "In our tests on 54 crystals with direct gaps over 1.2 eV, it missed the refractive index measured below the gap by 3% on average, while Abbe numbers were about a quarter too high, and absorption near the edge was often only half the measured."}, "notes": ["If p, d or f levels of Au form a band edge, spin–orbit coupling mixes them, which can brighten a weak or forbidden transition, though not one that parity forbids. r²SCAN misplaces the f levels of La, so the transitions from or to them are unreliable.", "If this gap lies between the filled and the empty d levels of Au, excitations within that shell can absorb light far below it.", "The onsets share the error of HSE06's gap. In our one test on a compound with trivalent Cu, Ag or Au, the mixed-valent AgO, HSE06's gap was a few tenths of an eV narrower than the measured one, though it often overstates other metals' gaps between d levels.", "The remaining notes are on the crystal's structure and ground state.", "In our tests on compounds of Rh, Ir, Pd, Pt or Au with oxygen or a halogen, the gap in r²SCAN was typically 30 to 50% narrower than HSE06's, which may itself be too wide."], "caution": "Some of these results are doubtful; see the notes after them.", "values": {"refractive_index_at_long_wavelengths": 2.26, "electronic_permittivity": 5.13, "refractive_index_at_589_nm": 2.37, "abbe_number": 16, "onset_of_direct_absorption_at_1_per_μm_eV": 3.76, "onset_above_band_gap_eV": 0.22, "onset_of_direct_absorption_at_10_per_μm_eV": 4.02, "direct_absorption_at_589_nm_per_μm": 0, "efficiency_of_an_ideal_solar_cell_0.5_μm_thick_by_direct_absorption_percent": 0.4}, "structure": {"cell": {"a": 8.601}, "sites": [["Ba", "8c", 0.25, 0.25, 0.25], ["La", "4a", 0, 0, 0], ["Au", "4b", 0.5, 0.5, 0.5], ["O", "24e", 0.2683, 0, 0]], "relaxed_in": "r²SCAN", "starting_structure": "a calculated one from the Open Quantum Materials Database"}, "ground_state": {"method": "r²SCAN", "program": "dft", "energy_above_hull_meV_per_atom": 14, "magnetic_order": "none"}, "notes_on_the_results": {"notes": ["Every transition is moved up by 1.21 eV, which makes the least direct gap 3.55 eV, as in HSE06. That is also its band gap, to within 0.02 eV.", "The transition across r²SCAN's least direct gap, at X, is forbidden or nearly so: its Kane energy 2|p|²/m is under 0.01 eV. The first transition at that point whose mean Kane energy is 1 eV or more lies 0.52 eV higher.", "Up to 11 eV, the mean ε₂, smoothed, has peaks of 7.7 at 4.6 eV, 5.6 at 5.3 eV and 6.4 at 8.7 eV.", "Spin–orbit coupling, which is left out, narrows the least direct gap by 0.06 eV, and may move the onsets by as much.", "In hindsight, the test on AgO probably shows no error of HSE06's."]}, "run_times": {"this_property": ["HSE06 single point (10 atoms, 4×4×4 k-mesh): 11 s on 16 vCPUs (AMD EPYC).", "r²SCAN single point with independent-particle optics, 2 runs (10 atoms, 5×5×5 k-mesh): 9 s (1 k-point for the optics, 38 empty bands) and 89 s (56 empty bands) on 4 vCPUs (AMD EPYC).", "Together these used 9.5 vCPU-minutes."]}}